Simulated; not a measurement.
{"formula": "Cu13SnVAs2S16", "space_group": "Cc", "property": "Bader charges", "method": {"name": "r²SCAN, with Bader's analysis of the density", "program": "our DFT code", "known_error": "In our tests on over 100 crystals, our DFT code's and VASP's mean charges of an element differed by 0.01 e in the median, and by about 0.3 e at most, in perchlorates, where our DFT code's match a calculation with all the electrons."}, "notes": ["Sites are numbered by element in the order of the structure's list, and are given only where an element's atoms differ by 0.05 e or more.", "A Bader charge is not an oxidation state: in a salt it's usually smaller, and in an alloy it also counts how the atoms share the space.", "Our own script averages the atoms' charges, and gives any maximum of the density on a bond between two like atoms of a non-metal or metalloid to those atoms.", "The values leave out spin–orbit coupling.", "The remaining notes are on the crystal's structure and ground state.", "r²SCAN puts Cu's and Ag's filled d levels too high, so such a compound's gap is typically 0.6 to 1.1 eV too narrow, and can close."], "structure": {"cell": {"a": 14.976, "b": 14.977, "c": 10.616, "beta": 89.99}, "sites": [["Cu", "4a", -0.0033, -0.0003, -0.0023], ["Cu", "4a", -0.0008, 0.2511, 0.495], ["Cu", "4a", -0.0014, 0.2516, 0.0041], ["Cu", "4a", 0, 0.5003, 0], ["Cu", "4a", 0.1256, 0.3778, 0.2482], ["Cu", "4a", 0.1293, 0.1238, 0.7494], ["Cu", "4a", 0.1283, 0.378, 0.7502], ["Cu", "4a", 0.2528, 0.0018, 0.5001], ["Cu", "4a", 0.252, 0.2506, 0.5035], ["Cu", "4a", 0.2519, 0.2525, -0.0028], ["Cu", "4a", 0.3742, 0.1211, 0.25], ["Cu", "4a", 0.3722, 0.3781, 0.249], ["Cu", "4a", 0.3723, 0.3752, 0.7511], ["Sn", "4a", 0.1253, 0.1253, 0.2493], ["V", "4a", 0.0003, 0.2505, 0.7496], ["As", "4a", 0.2497, 0.4999, 0.4995], ["As", "4a", 0.3758, 0.1249, 0.7497], ["S", "4a", 0.0009, 0.1296, 0.6288], ["S", "4a", 0.0011, 0.3714, 0.63], ["S", "4a", -0.0001, 0.3781, 0.1265], ["S", "4a", 0.1205, 0.251, 0.8712], ["S", "4a", 0.1246, 0.004, 0.8843], ["S", "4a", 0.1251, 0.4995, 0.3791], ["S", "4a", 0.1285, 0.2572, 0.3799], ["S", "4a", 0.2478, 0.3753, 0.1205], ["S", "4a", 0.2508, 0.3767, 0.6219], ["S", "4a", 0.2537, 0.1257, 0.6221], ["S", "4a", 0.2555, 0.127, 0.1161], ["S", "4a", 0.3739, 0.2495, 0.8706], ["S", "4a", 0.3732, 0.4972, 0.8766], ["S", "4a", 0.3771, 0.0025, 0.8754], ["S", "4a", 0.3787, 0.2492, 0.3683], ["S", "4a", 0.4927, 0.3766, 0.621]], "relaxed_in": "r²SCAN", "starting_structure": "a calculated one from the Materials Project"}, "values": {"mean_charges_e": {"Cu": 0.56, "Sn": 1.55, "V": 1.45, "As": 0.99, "S": -0.76}, "charges_of_unlike_sites_e": {"S1": -0.84, "S2": -0.84, "S3": -0.67, "S4": -0.84, "S5": -0.86, "S6": -0.68, "S7": -0.86, "S8": -0.67, "S9": -0.68, "S10": -0.66, "S11": -0.87, "S12": -0.67, "S13": -0.67, "S14": -0.67, "S15": -0.84, "S16": -0.87}, "mean_basin_volumes_Å3": {"Cu": 13.4, "Sn": 17.8, "V": 9.3, "As": 15.9, "S": 22.6}}, "ground_state": {"method": "r²SCAN", "program": "our DFT code", "energy_above_hull_meV_per_atom": 19, "magnetic_order": "none"}, "run_times": {"this_property": ["Our DFT code, r²SCAN single point with Bader charges (66 atoms, 32 k-points): 95 s on 16 vCPUs (AMD EPYC)."]}}